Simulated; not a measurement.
{"formula": "Hg2PuF4", "space_group": "C2/m", "property": "Bader charges", "method": {"name": "r²SCAN+U (U = 1 eV on Pu), with Bader's analysis of the density", "program": "our DFT code", "known_error": "In our tests on over 100 crystals, our DFT code's and VASP's mean charges of an element differed by 0.01 e in the median, and by about 0.3 e at most, in perchlorates, where our DFT code's match a calculation with all the electrons."}, "notes": ["A Bader charge is not an oxidation state: in a salt it's usually smaller, and in an alloy it also counts how the atoms share the space.", "Our own script averages the atoms' charges, and gives any maximum of the density on a bond between two like atoms of a non-metal or metalloid to those atoms.", "Electrons between the atoms, as in an electride, count as an atom's unless the density has a maximum there.", "The values leave out spin–orbit coupling.", "The remaining notes are on the crystal's structure and ground state.", "The ground state's moments on plutonium are the spins alone, without the orbital moments that spin–orbit coupling brings. The real moments on plutonium, and their order, may be quite different, and in many such metals they vanish.", "An order of f orbitals can distort a crystal far more here than it really does.", "r²SCAN+U can choose the wrong magnetic order, or give one to a crystal that really has none."], "caution": "The crystal's structure or ground state is in some doubt; see the notes after the results.", "structure": {"cell": {"a": 7.053, "b": 5.668, "c": 8.419, "beta": 91.98}, "sites": [["Hg", "4i", 0.28, 0, 0.5014], ["Pu", "2a", 0, 0, 0], ["F", "4e", 0.25, 0.25, 0], ["F", "4i", 0.014, 0, 0.7455]], "relaxed_in": "r²SCAN+U (U = 1 eV on Pu)", "starting_structure": "a calculated one from the Alexandria database"}, "values": {"mean_charges_e": {"Hg": 0.25, "Pu": 2.55, "F": -0.76}, "mean_basin_volumes_Å3": {"Hg": 33.0, "Pu": 18.3, "F": 18.1}}, "ground_state": {"method": "r²SCAN+U", "program": "our DFT code", "energy_above_hull_meV_per_atom": 144, "magnetic_order": "ferromagnetic", "kind_of_order_is_decided_in_this_method": false}, "notes_on_the_results": {"notes": ["The basins leave out 7% of the cell, where the density is under 0.001 electrons per bohr³.", "The remaining notes are on the crystal's structure and ground state.", "The crystal's relaxation moved far from the starting structure.", "The crystal's relaxation began in space group I4/mmm with 7 atoms in the primitive cell, and didn't keep that symmetry.", "The magnetic order is undecided, since the lowest states are too close to rank with confidence.", "The crystal comes out as a metal with its U, which suits insulators: a U favours moments, and an order of charges or orbitals that would open a gap can be missed."]}, "run_times": {"this_property": ["Our DFT code, r²SCAN+U single point with Bader charges (7 atoms, 576 k-points, spin-polarised): 1.9 min on 16 vCPUs (Intel Xeon)."]}}